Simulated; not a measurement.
{"formula": "Cs2CdHfS4", "space_group": "Fddd", "property": "orbital make-up of the electronic states", "method": {"name": "r²SCAN+rVV10, with Löwdin's projections of the states", "program": "our DFT code", "known_error": "In our tests on 61 crystals, our DFT code and VASP agreed within 0.05 eV on a centre and 1 point on a share nine times in ten, but another choice of orbitals often changes a share by 10 to 60% of itself, and typically moves a centre by 0.1 eV, or by 0.3 for an early metal's d and 0.7 for a metal's p."}, "notes": ["Our DFT code projects the states on free atoms' orbitals, made orthogonal by Löwdin's method, and our own script averages over energy, so counts and shares are approximate.", "A shell's centre is the mean energy of the middle 80% of its filled states, over all its element's atoms, and its marks are the means around their 10% and 90% points. Its count includes its share of the bonds, so a formally empty shell has one too.", "In our tests against measurement (in arXiv:1505.05245 and arXiv:2007.11150), r²SCAN put the d states of Zn and Cd 1.6 to 3.2 eV too high.", "Energies are from the valence-band top, and states are counted down to −17 eV. A shell may have gaps between its marks, so its centre is a mean and needn't be a level. Weight in a distant band can pull a mark far out, and the centre too.", "The shares of the highest filled and the lowest empty state are means over any states that are degenerate with them. Those within 0.3 eV can differ, since a flatter band nearby can outweigh that state.", "The empty d shell of Cs isn't projected on, so the other atoms' shares take in part of that weight.", "These states are calculated without spin–orbit coupling, which would split Cs 5p and Hf 5d.", "The remaining notes are on the crystal's structure and ground state.", "The gap in r²SCAN+rVV10 is typically 20 to 30% too narrow, by our tests."], "caution": "Some of these results are doubtful; see the notes after them.", "values": {"filled_shells": {"Cs 5p": {"electrons_per_atom": 6.0, "centre_eV": -7.3, "lower_mark_eV": -7.6, "upper_mark_eV": -7.1}, "Cd 4d": {"electrons_per_atom": 10.0, "centre_eV": -7.41, "lower_mark_eV": -7.7, "upper_mark_eV": -7.1}, "Hf 5d": {"electrons_per_atom": 2.9, "centre_eV": null, "lower_mark_eV": null, "upper_mark_eV": -1.1}, "S 3p": {"electrons_per_atom": 4.9, "centre_eV": -1.18, "lower_mark_eV": -2.6, "upper_mark_eV": -0.2}}, "shares_within_0.3_eV_of_the_valence_band_top_percent": {"S 3p": 95, "Cd 4d": 2, "Hf 5d": 1, "the rest": 3}, "shares_within_0.3_eV_of_the_conduction_band_bottom_percent": {"S 3p": 8, "Hf 5d": 6, "the rest": 86}, "shares_of_the_highest_filled_state_percent": {"S 3p": 98, "the rest": 2}, "shares_of_the_lowest_empty_state_percent": {"S 3p": 7, "Hf 5d": 4, "the rest": 90}}, "structure": {"origin_choice": 2, "cell": {"a": 6.163, "b": 14.086, "c": 24.649}, "sites": [["Cs", "16g", 0.125, 0.125, 0.4462], ["Cd", "8a", 0.125, 0.125, 0.125], ["Hf", "8b", 0.125, 0.125, 0.625], ["S", "32h", 0.104, 0.2768, 0.9292]], "relaxed_in": "r²SCAN+rVV10", "starting_structure": "a calculated one from the Alexandria database"}, "ground_state": {"method": "r²SCAN+rVV10", "program": "our DFT code", "energy_above_hull_meV_per_atom": 69, "magnetic_order": "none"}, "notes_on_the_results": {"notes": ["Part of Hf 5d lies far down, among the s bands, which pull its lower mark down to −9.8 eV, and can pull its centre too, which comes out at −2.29 eV, so neither is given as a value.", "The highest energy at which Cs 5p holds most of the states is −7.06 eV, and the next band begins 3.45 eV above that.", "The rest of the states lies in shells that aren't named, such as most elements' outer s, or in no orbital, as between the atoms. At the conduction-band bottom it is so large that the named shells are a poor description. Most metals' empty p shells aren't projected on, so their neighbours' counts and shares take in part of that weight."]}, "run_times": {"this_property": ["Our DFT code, r²SCAN+rVV10 single point with density of states (16 atoms, 5×5×5 k-mesh, 10×10×10 k-mesh for the density of states): 86 s on 16 vCPUs (Intel Xeon)."]}}